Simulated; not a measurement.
{"formula": "K3Sm2HoO6", "space_group": "C2/m", "property": "relaxed structure and formation energy", "method": {"name": "r²SCAN", "program": "our DFT code", "known_error": "On compounds of trivalent lanthanides with 4f in the core in our tests, it missed measured volumes by 1.5% and five formation enthalpies by 0.1 eV per atom on average. Its competing phases and elements may have used any of our builds. Put on one zero, their energies agreed within 0.13 meV per atom in nine of ten, but about one magnetic run in fifty ended in another state."}, "notes": ["A learned potential took the relaxation's first steps, and DFT finished it. No distortion of lower symmetry was looked for, except any that an order of spins or orbitals brings, so the crystal may be unstable against one.", "The hull is built from a list of measured and predicted phases of these elements, in the same method. Most of those were relaxed by a learned potential and then loosely by DFT, which in a few left the potential's cell as it was.", "A label such as K1 counts that element's sites, in the structure's order.", "Our list of phases has no other structure of this formula, so none was compared.", "Sm and Ho are calculated as trivalent, with their 4f electrons held in the core, so those moments and levels are left out. Their PAW files are pslibrary's, regenerated with an added f projector that was set by agreement with VASP.", "Holding 4f in the core leaves false steps in formation energy from one lanthanide to the next. In our tests against measurement, and relative to La₂O₃, the sesquioxides in plain r²SCAN are bound too weakly by 0.4 eV for each Pr, 0.25 for Nd and 0.1 for Sm, and too strongly by up to 0.1 for Tb to Er and 0.2 for Tm. Gd's and Lu's, with 4f in the valence, are 0.15 and 0.2 too weak on that scale. The steps are smaller in alloys. The energy above the hull mostly cancels these steps. A frozen 4f shell overstates the lanthanides' contraction. In our r²SCAN tests against measured cells, insulators' volumes were typically 2% too large with Pr or Nd and 1 to 2% too small with Dy to Tm, against 0.5% too large with Y, La or Lu. Sm's empty 4f level may really lie below the conduction band, and narrow the gap.", "The gap in r²SCAN is usually too narrow, unless a real 4f level lies inside it."], "values": {"formation_energy_eV_per_atom": -2.958, "energy_above_hull_meV_per_atom": 3, "band_gap_eV": 4.32, "gap_is_direct": false, "least_direct_gap_eV": 4.42, "density_g_per_cm3": 5.65, "volume_Å3_per_atom": 16.63, "magnetic_order_without_4f_moments": "none", "dimensions_of_bonding": 3, "is_polar": false, "nearest_neighbours_Å": {"Ho–O": 2.3, "Sm–O": 2.37, "K–O": 2.78}, "neighbours": {"K1": "6 O (4 at 2.79 and 2 at 2.84 Å) [KO₆ octahedron, angles 76 to 104°]", "K2": "6 O (4 at 2.78 and 2 at 2.85 Å) [KO₆ octahedron, angles 76 to 103°]", "Sm": "6 O at 2.37 Å [SmO₆ octahedron, angles 81 to 98°]", "Ho": "6 O at 2.30 Å [HoO₆ octahedron, angles 84 to 96°]", "O1": "1 Ho at 2.30 Å, 2 Sm at 2.37 Å and 3 K (2 at 2.78 and 1 at 2.84 Å)", "O2": "1 Ho at 2.30 Å, 2 Sm at 2.37 Å and 3 K (1 at 2.78, 1 at 2.79 and 1 at 2.85 Å)"}, "shortest_distances_of_other_pairs_Å": {"K–K": 3.49, "Sm–Sm": 3.52, "Sm–Ho": 3.52, "K–Ho": 3.7, "K–Sm": 3.71}, "lowest_mixture_of_other_formulas": [{"formula": "KSmO2", "space_group": "R-3m", "share_of_atoms": 0.667, "formation_energy_eV_per_atom": -2.912, "structure_is_from": "the Materials Project"}, {"formula": "KHoO2", "space_group": "R-3m", "share_of_atoms": 0.333, "formation_energy_eV_per_atom": -3.06, "structure_is_from": "the Materials Project"}], "energy_above_that_mixture_meV_per_atom": 3}, "structure": {"cell": {"a": 6.089, "b": 10.548, "c": 6.535, "beta": 108.06}, "sites": [["K", "2a", 0, 0, 0], ["K", "4g", 0, 0.3348, 0], ["Sm", "4h", 0, 0.1667, 0.5], ["Ho", "2d", 0, 0.5, 0.5], ["O", "4i", 0.2378, 0, 0.6885], ["O", "8j", 0.2252, 0.3376, 0.6888]], "relaxed_in": "r²SCAN", "before_relaxation": {"source": "a calculated one from the Alexandria database", "space_group": "C2/m", "cell": {"a": 6.143, "b": 10.64, "c": 6.607, "beta": 108.06}, "sites": [["K", "2a", 0, 0, 0], ["K", "4g", 0, 0.3346, 0], ["Sm", "4h", 0, 0.1667, 0.5], ["Ho", "2d", 0, 0.5, 0.5], ["O", "4i", 0.237, 0, 0.6873], ["O", "8j", 0.2253, 0.3373, 0.6876]]}}, "notes_on_the_results": {"notes": ["Through its 6 O, Sm shares edges with 3 Sm and 3 Ho. Through its 6 O, Ho shares edges with 6 Sm. That count leaves out K.", "The formation energy is relative to bcc K, rhombohedral Sm, hcp Ho (taken without spin, though weak 5d moments would lower that metal by about 20 meV per atom in r²SCAN with 4f frozen) and O₂ molecules.", "No moments survive from a start with parallel spins.", "The band gap is indirect, from Γ to the zone-boundary point k = (0, 1, 0). The least direct gap lies at the zone-boundary point k = (0.5, 0.5, −0.5). Here k is in the reciprocal axes of the conventional cell."]}, "run_times": {"relaxation_and_ground_state": ["The learned potential PET-OMat, first guess at the structure, which DFT may not use (12 atoms): 7 s on 4 vCPUs (Intel Xeon).", "Our DFT code, r²SCAN single point, 2 runs (12 atoms): 7 s (48 k-points, spin-polarised) and 10 s (192 k-points) on 4 vCPUs (AMD EPYC).", "Our DFT code, r²SCAN relaxation (12 atoms, 48 k-points, 5 steps): 8 s on 4 vCPUs (AMD EPYC).", "Our DFT code, r²SCAN single point with band energies (12 atoms, 48 k-points, bands at 118 k-points): 29 s on 16 vCPUs (Intel Xeon).", "Our DFT code, r²SCAN single point with band energies, 2 runs (12 atoms, 48 k-points): 6 s (bands at 27 k-points) and 8 s (bands at 62 k-points) on 4 vCPUs (AMD EPYC).", "Together these used 11 vCPU-minutes."]}}